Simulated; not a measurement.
{"formula": "Zn3TeS2", "space_group": "Cc", "property": "lattice thermal conductivity", "of": {"temperature_K": 600}, "method": {"name": "the phonons' Boltzmann equation with three-phonon, four-phonon and isotope scattering, and wave-like tunnelling between branches, on forces from r²SCAN", "program": "The DFT code, phono3py 4.13 and FourPhonon 1.3, with our own scripts for the force constants", "known_error": "In our test of r²SCAN near 300 K on 7 crystals with such strongly damped phonons, it was typically a factor of 1.4 from the measured value, and mostly too low."}, "notes": ["Te and S are ordered here on sites with like surroundings, over which a real sample may mix them at random. The conductivity is the ordered model's. Scattering by disorder is left out, so the disordered alloy's may be several times lower, above all where it mixes unlike masses.", "The conductivity is a mean over directions, for the perfect lattice as it is at 0 K, whether or not that survives to this temperature.", "The force constants were fitted to the forces in 142 randomly displaced supercells, with Born charges found by perturbation theory with r²SCAN.", "The strongest bonds set the cubic forces' share, which says little of a loosely held atom.", "The carriers' medians are weighted by the heat that each mode carries, and that of the free path needn't be the product of the other two. These medians follow whichever modes still carry the heat, so more scattering can raise them.", "Branches are counted from the lowest at each wavevector.", "The phonons' mesh has 810 wavevectors, and a listed mode's share of the heat is that of all its equivalent wavevectors together. The modes nearest Γ also stand for the longer waves that the mesh misses, so their shares, and those of the lowest frequencies, depend on the mesh. The four-phonon rates are sampled at random, so the lifetime and share of a mode that is scattered mostly that way can be far off.", "Tunnelling between branches is in the conductivity, and is left out of the shares of the heat and of the medians.", "The grains' walls are taken to scatter every phonon. The values by axis within one grain have the bulk crystal's tunnelling.", "An element's sites are numbered in the order in which the structure lists them.", "Wavevectors q are in the reciprocal axes of the conventional cell. After ≡ comes the shortest equivalent one.", "The values leave out spin–orbit coupling.", "The remaining notes are on the crystal's structure and ground state.", "The gap in r²SCAN is typically 20 to 30% too narrow, by our tests."], "caution": "Some of these results are doubtful; see the notes after them.", "structure": {"cell": {"a": 6.892, "b": 11.947, "c": 6.883, "beta": 109.35}, "sites": [["Zn", "4a", 0, 0.0813, 0], ["Zn", "4a", 0.0364, 0.2355, 0.5024], ["Zn", "4a", 0.0448, 0.3992, 0.0326], ["Te", "4a", 0.4021, 0.0859, 0.1348], ["S", "4a", 0.4005, 0.2568, 0.6369], ["S", "4a", 0.4021, 0.4171, 0.1359]], "relaxed_in": "r²SCAN", "starting_structure": "a calculated one from the Alexandria database"}, "values": {"conductivity_W_per_m_K": 5.8, "conductivity_by_axis_W_per_m_K": {"a": 6.2, "b": 5.4, "c": 6.0}, "principal_conductivities_W_per_m_K": [5.4, 5.7, 6.3], "isotopically_pure_conductivity_W_per_m_K": 5.9, "conductivity_in_100_nm_grains_W_per_m_K": 3.0, "conductivity_by_axis_within_one_100_nm_grain_W_per_m_K": {"a": 3.2, "b": 2.8, "c": 3.1}, "frequency_below_which_heat_is_carried_in_100_nm_grains_cm-1": {"50%": 49, "90%": 110}, "percent_of_heat_by_the_lowest_three_branches_in_100_nm_grains": 78, "lattice_thermal_diffusivity_mm2_per_s": 3.2, "isochoric_heat_capacity_MJ_per_m3_K": 1.82, "heat_carriers": {"median_free_path_nm": 93, "median_speed_km_per_s": 2.4, "median_lifetime_ps": 38, "percent_of_heat_capacity_that_carries_half_the_heat": 0.82}, "frequency_below_which_heat_is_carried_cm-1": {"50%": 42, "90%": 65}, "percent_of_heat_by_frequency_cm-1": {"0 to 20": 12, "20 to 40": 34, "40 to 60": 40, "60 to 80": 6, "80 to 100": 1, "100 to 120": 2, "over 120": 4}, "percent_of_heat_by_branch": {"1": 35, "2": 29, "3": 25, "4": 3, "5": 1, "6": 1, "7 to 36": 7}, "modes_that_carry_the_most_heat": [{"branch": 3, "at": "q = (1/9, 1/5, 0)", "equivalent_wavevectors": 4, "frequency_cm-1": 37, "speed_km_per_s": 4.6, "lifetime_ps": 59, "percent_of_heat": 2.6}, {"branch": 3, "at": "q = (0, 1/5, 1/9)", "equivalent_wavevectors": 4, "frequency_cm-1": 36, "speed_km_per_s": 4.5, "lifetime_ps": 59, "percent_of_heat": 2.5}, {"branch": 3, "at": "q = (0, 1/5, 0)", "equivalent_wavevectors": 2, "frequency_cm-1": 27, "speed_km_per_s": 4.7, "lifetime_ps": 80, "percent_of_heat": 2.3}, {"branch": 3, "at": "q = (1/9, 1/5, −1/9)", "equivalent_wavevectors": 4, "frequency_cm-1": 43, "speed_km_per_s": 4.7, "lifetime_ps": 42, "percent_of_heat": 2.0}, {"branch": 3, "at": "q = (1/9, 0, −1/9)", "equivalent_wavevectors": 2, "frequency_cm-1": 29, "speed_km_per_s": 4.3, "lifetime_ps": 74, "percent_of_heat": 1.7}, {"branch": 1, "at": "q = (1/9, 1/5, 0)", "equivalent_wavevectors": 4, "frequency_cm-1": 18, "speed_km_per_s": 2.8, "lifetime_ps": 93, "percent_of_heat": 1.5}, {"branch": 3, "at": "q = (1/9, 0, 0)", "equivalent_wavevectors": 2, "frequency_cm-1": 29, "speed_km_per_s": 5.0, "lifetime_ps": 47, "percent_of_heat": 1.5}, {"branch": 1, "at": "q = (0, 1/5, 1/9)", "equivalent_wavevectors": 4, "frequency_cm-1": 18, "speed_km_per_s": 2.8, "lifetime_ps": 85, "percent_of_heat": 1.4}], "heat_capacity_weighted_anharmonic_linewidth_percent_of_frequency": 4.0, "cubic_forces_at_classical_thermal_displacements_percent_of_harmonic": 30, "four_phonon_percent_of_heat_carrying_phonons_scattering": 28, "tunnelling_percent_of_conductivity": 3}, "ground_state": {"method": "r²SCAN", "program": "dft", "energy_above_hull_meV_per_atom": 42, "magnetic_order": "none"}, "notes_on_the_results": {"notes": ["The direction of the lowest principal value lies along b.", "The conductivity would be 46% higher without four-phonon scattering, and unchanged in the relaxation-time approximation.", "Our own correction for the longest sound waves, which phono3py's mesh samples poorly, gives 12% of the conductivity.", "Tunnelling isn't calculated again for the mean values without four-phonon scattering, with one isotope of each element and in grains, but is held at 0.20 W/(m K).", "By the fitted force constants, the lowest optical mode at Γ is 58 cm⁻¹, moving the atoms mostly along a, with 51% of its kinetic energy on Zn (23% on Zn1 and 15% on Zn3) and 40% on Te; and the lowest mode of the waves that double the cell, at the zone-boundary point q = (1, 0, 0) ≡ (0, 1, 0), is 46 cm⁻¹, with 52% of its kinetic energy on Te and 43% on Zn (28% on Zn3 and 14% on Zn1).", "At 600 K its phonons are strongly damped. Heat then also shifts their frequencies, which is left out, and can change the value by a third or more.", "A separate calculation of its harmonic spectrum, by frozen waves, found no imaginary mode at its own wavevectors."]}, "run_times": {"this_property": ["Drawing of randomly displaced supercells: 2 s on 4 vCPUs (Intel Xeon).", "r²SCAN single point, 130 runs: from 9 s (48 atoms, 6 k-points) to 34 s (60 atoms, 12 k-points) on 16 vCPUs (AMD EPYC), summing to 36 min.", "r²SCAN single point, 16 runs (36 atoms): from 21 s to 27 s (both of those: 9 k-points) on 4 vCPUs (AMD EPYC), summing to 6.5 min.", "r²SCAN DFPT permittivity and Born charges with their ground state (12 atoms, 4×4×4 k-mesh, further k-points of its own for the field's response): 1.8 min on 16 vCPUs (AMD EPYC).", "phono3py and FourPhonon, phonon Boltzmann transport with three-phonon scattering and randomly sampled four-phonon processes, after a fit of force constants to given forces (12 atoms, 810 three-phonon q-points): 9.1 min on 16 vCPUs (Intel Xeon).", "Together these used 13 vCPU-hours."]}}